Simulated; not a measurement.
{"formula": "Y3NiPd", "space_group": "C2/m", "property": "relaxed structure and formation energy", "method": {"name": "r²SCAN", "program": "dft", "known_error": "On alloys and other crystals with few anions or none in our tests, it missed measured formation enthalpies by 0.05 eV per atom and volumes by 1.5% on average. Its competing phases and elements may have used any of our builds. Put on one zero, their energies agreed within 0.13 meV per atom in nine of ten, but about one magnetic run in fifty ended in another state."}, "notes": ["A learned potential took the relaxation's first steps, and DFT finished it. No distortion of lower symmetry was looked for, except any that an order of spins or orbitals brings, so the crystal may be unstable against one.", "The hull is built from a list of measured and predicted phases of these elements, in the same method. Most of those were relaxed by a learned potential and then loosely by DFT, which in a few left the potential's cell as it was.", "In our tests the cohesive energies of 22 transition metals missed by 0.4 eV per atom on average, and a compound carries its elements' errors in proportion.", "The states at the Fermi level are averaged over about 0.1 eV.", "A label such as Y1 counts that element's sites, in the structure's order.", "The formation energy is relative to hcp Y (ferromagnetic in r²SCAN, unlike the real metal; the moments lower that metal by about 40 meV per Y atom), ferromagnetic fcc Ni and fcc Pd (ferromagnetic in r²SCAN, unlike the real metal; the moments lower that metal by about 10 meV per Pd atom).", "Our list of phases has no other structure of this formula, so none was compared."], "structure": {"cell": {"a": 10.138, "b": 6.454, "c": 7.891, "beta": 113.08}, "sites": [["Y", "4i", 0.0093, 0, 0.2334], ["Y", "4i", 0.3025, 0, 0.6606], ["Y", "4i", 0.3173, 0, 0.1496], ["Ni", "4g", 0, 0.3138, 0], ["Pd", "4h", 0, 0.2861, 0.5]], "relaxed_in": "r²SCAN", "before_relaxation": {"source": "a calculated one from the Alexandria database", "space_group": "C2/m", "cell": {"a": 10.11, "b": 6.497, "c": 7.955, "beta": 113.32}, "sites": [["Y", "4i", 0.0074, 0, 0.2318], ["Y", "4i", 0.3023, 0, 0.6597], ["Y", "4i", 0.3159, 0, 0.1493], ["Ni", "4g", 0, 0.3127, 0], ["Pd", "4h", 0, 0.2853, 0.5]]}}, "values": {"formation_energy_eV_per_atom": -0.453, "energy_above_hull_meV_per_atom": 73, "cohesive_energy_eV_per_atom": 4.68, "band_gap_eV": 0.0, "states_at_fermi_level_per_eV_per_atom": 0.78, "unenhanced_sommerfeld_coefficient_mJ_per_K2_per_mol_of_atoms": 1.84, "density_g_per_cm3": 6.04, "volume_Å3_per_atom": 23.75, "magnetic_order": "none", "dimensions_of_bonding": 3, "is_polar": false, "nearest_neighbours_Å": {"Ni–Ni": 2.4, "Y–Ni": 2.71, "Pd–Pd": 2.76}, "neighbours": {"Y1": "2 Ni at 2.71 Å, 2 Pd at 2.83 Å and 9 Y at 3.44 to 3.69 Å", "Y2": "2 Ni at 2.90 Å, 4 Pd (2 at 3.08 and 2 at 3.37 Å) and 5 Y at 3.51 to 3.67 Å", "Y3": "4 Ni (2 at 2.82 and 2 at 3.59 Å), 2 Pd at 2.99 Å and 8 Y at 3.44 to 3.91 Å", "Ni": "1 Ni at 2.40 Å and 8 Y (6 at 2.71 to 2.90 and 2 at 3.59 Å)", "Pd": "1 Pd at 2.76 Å and 8 Y at 2.83 to 3.37 Å"}, "shortest_distances_of_other_pairs_Å": {"Ni–Pd": 3.95}, "lowest_mixture_of_other_formulas": [{"formula": "YNi", "space_group": "Pnma", "share_of_atoms": 0.4, "formation_energy_eV_per_atom": -0.374, "structure_is_from": "the Materials Project"}, {"formula": "Y3Pd", "space_group": "Pnma", "share_of_atoms": 0.4, "formation_energy_eV_per_atom": -0.481, "structure_is_from": "the Materials Project"}, {"formula": "YPd", "space_group": "Cmcm", "share_of_atoms": 0.2, "formation_energy_eV_per_atom": -0.921, "structure_is_from": "the Materials Project"}], "energy_above_that_mixture_meV_per_atom": 73}, "notes_on_the_results": {"notes": ["No lower state came from starting with parallel or opposed spins."]}, "run_times": {"relaxation_and_ground_state": ["The learned potential PET-OMat, first guess at the structure, which DFT may not use (10 atoms): 10 s on 4 vCPUs (AMD EPYC).", "r²SCAN single point, 2 runs (10 atoms): 13 s (192 k-points, light settings) and 33 s (45 k-points, spin-polarised) on 4 vCPUs (AMD EPYC).", "r²SCAN single point, 19 runs (10 atoms): from 12 s to 54 s (both of those: 192 k-points, spin-polarised, light settings) on 16 vCPUs (AMD EPYC), summing to 6.4 min.", "r²SCAN relaxation (10 atoms, 189 k-points, 5 steps): 16 s on 16 vCPUs (AMD EPYC).", "r²SCAN single point with band energies (10 atoms, 192 k-points, bands at 290 k-points): 17 s on 16 vCPUs (AMD EPYC).", "Together these used 1.9 vCPU-hours."]}}